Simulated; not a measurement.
{"formula": "WO3", "space_group": "P2_1/c", "property": "thermal expansion", "method": {"name": "the quasi-harmonic approximation to first order (Grüneisen's relation), by finite displacements in r²SCAN", "program": "The DFT code for the forces and stresses, with our own scripts for the phonons and their sums", "known_error": "In our test of r²SCAN on 31 insulators without moments, mostly simple and all bonded in three dimensions, which left out unsettled results, the mean coefficient near 300 K was typically 9% from the measured one, and nine in ten were within 20%."}, "notes": ["Wavevectors q are in the reciprocal axes of the conventional cell.", "The values leave out spin–orbit coupling.", "The remaining notes are on the crystal's structure and ground state.", "The gap in r²SCAN is typically 20 to 30% too narrow, by our tests."], "structure": {"cell": {"a": 7.341, "b": 7.554, "c": 10.603, "beta": 133.12}, "sites": [["W", "4e", 0.0331, 0.0301, 0.2807], ["W", "4e", 0.4688, 0.5255, 0.7168], ["O", "4e", 0.0229, 0.2406, 0.7353], ["O", "4e", 0.2134, 0.0106, 0.9951], ["O", "4e", 0.2238, 0.0355, 0.5055], ["O", "4e", 0.2787, 0.5339, 0.2787], ["O", "4e", 0.2801, 0.5336, 0.7807], ["O", "4e", 0.5026, 0.7405, 0.2206]], "relaxed_in": "r²SCAN", "starting_structure": "a measured one from the Crystallography Open Database"}, "values": {"mean_linear_expansion_at_300_K_1e-6_per_K": null}, "measured": ["The measured heat capacity is 18.45 J/(K·mol of atoms), at 298 K (quoted by the CRC Handbook of Chemistry and Physics, 2000)."], "ground_state": {"method": "r²SCAN", "program": "dft", "energy_above_hull_meV_per_atom": 0, "magnetic_order": "none"}, "notes_on_the_results": {"notes": ["The expansion isn't settled, since its modes vary too much over the zone: a set of wavevectors and a finer one give mean linear coefficients of 12.4 and 9.4 × 10⁻⁶/K, and differ by up to 6.4 in one direction. The numbers that follow may be far off, and aren't counted as results. The phonons are frozen waves at 4 special wavevectors, in supercells of up to 64 atoms, with the crystal pulled and pushed by up to 0.8%. As a check, a set that samples the zone more coarsely (one special wavevector, in a supercell of 64 atoms) gives a mean coefficient of 12.4 × 10⁻⁶/K and a mean Grüneisen parameter of 0.71. In one direction the two sets' coefficients differ by up to 6.4 × 10⁻⁶/K. Both sets were chosen from the lattice alone, since none of the learned potentials could guide the choice.", "At 300 K the mean linear coefficient is 9.4 × 10⁻⁶/K: 2.6 along a, 11.5 along b and 12.2 along c. The mean coefficient is 7.9 at 200 K, 10.1 at 400 K, 10.5 at 500 K, 10.8 at 700 K, 11.1 at 1000 K and 11.2 at 1300 K, and averages 10.6 from 300 to 1000 K. The modes and the stiffness are kept as at 0 K, so above 300 K a real crystal's coefficient usually rises further than these do. At 100 K these wavevectors give 4.5, which may be far off, since they stand poorly for the lowest modes.", "At 300 K the coefficient is the mean Grüneisen parameter, 0.54, times the heat capacity, 2.23 J/(K cm³), over three times the bulk modulus, 43.1 GPa by Reuss's bound, all at the volume that zero-point motion gives at 0 K. The first two multiply to the thermal pressure coefficient, by which the pressure rises at fixed volume: 1.21 MPa/K. The full quasi-harmonic approximation, which lets the crystal soften as it swells and here, as a simplification, takes each frequency as a straight line in the strain, gives 9.6 × 10⁻⁶/K, and in insulators tends to overshoot.", "The lowest third of the modes, at 150 cm⁻¹ on average and with 55% of their kinetic energy on W, have a Grüneisen parameter of 0.56, and add 4.2 × 10⁻⁶/K to the mean coefficient. For the middle third (325 cm⁻¹, 85% on O) those are 0.62 and 4.0, and for the highest (736 cm⁻¹, 95% on O) 0.34 and 1.1. In the coarser set of wavevectors the parameters differ from these by up to 0.58, and the frequencies by up to 8%. Modes with a negative Grüneisen parameter cancel 11% of what the rest adds. In the coarser set that share is 10%.", "In so low a symmetry the expansion's principal directions needn't be the cell's axes. The three principal coefficients are 1.6, 11.5 and 15.0 × 10⁻⁶/K at 300 K. The lowest lies at 16° to a, 90° to b and 63° to c, and the highest at 74° to a, 90° to b and 27° to c. At that rate β changes by −0.11° for each 1000 K.", "Zero-point motion changes the static crystal's volume by +0.73%, and warming to 300 K by a further +0.52%, which makes 13.58 Å³ per atom. The bulk modulus, 41.7 GPa in the static crystal, rises with that, where a crystal's usually falls. So the 43.8 GPa that it comes to when warm isn't counted as a result, and the coefficients, which are divided by it, are less sure. The heat capacity at 300 K is 18.2 J/(K·mol of atoms) at constant volume, and 18.3 at constant pressure.", "The calculated modes' frequencies follow, in cm⁻¹ at the volume of 0 K, with each one's Grüneisen parameter under an even pressure in brackets. At q = (0, 0, 1/2), which stands for 25.0% of the zone: 2 × 40 (2.29), 2 × 47 (3.22), 2 × 52 (0.01), 2 × 94 (−1.30), 2 × 106 (−0.09), 2 × 115 (3.76), 2 × 125 (0.54), 2 × 130 (1.00), 2 × 150 (1.18), 2 × 163 (1.03), 2 × 164 (1.87), 2 × 192 (1.00), 2 × 192 (1.45), 2 × 195 (1.84), 2 × 221 (0.82), 2 × 226 (−0.46), 2 × 249 (−0.94), 2 × 258 (0.40), 2 × 273 (0.18), 2 × 280 (−0.03), 2 × 282 (0.52), 2 × 295 (1.08), 2 × 304 (0.24), 2 × 313 (0.38), 2 × 340 (0.09), 2 × 346 (0.44), 2 × 349 (0.31), 2 × 361 (0.72), 2 × 368 (0.73), 2 × 374 (1.26), 2 × 399 (0.74), 2 × 404 (0.41), 2 × 412 (0.36), 2 × 418 (0.44), 2 × 439 (0.62), 2 × 456 (0.31), 2 × 564 (1.00), 2 × 592 (0.69), 2 × 699 (−0.13), 2 × 711 (−0.05), 2 × 744 (0.50), 2 × 809 (0.24), 2 × 843 (−0.01), 2 × 845 (0.04), 2 × 1008 (0.11), 2 × 1020 (0.12), 2 × 1028 (0.09), 2 × 1059 (0.10). At q = (0, 1/2, 1/2), which stands for 25.0% of the zone: 2 × 45 (3.09), 2 × 46 (3.27), 2 × 99 (0.32), 2 × 103 (0.75), 2 × 119 (0.03), 2 × 124 (0.14), 2 × 140 (0.02), 2 × 145 (0.31), 2 × 159 (−0.27), 2 × 166 (1.22), 2 × 180 (1.21), 2 × 189 (0.40), 2 × 203 (0.87), 2 × 209 (0.81), 2 × 217 (0.42), 2 × 226 (0.41), 2 × 239 (0.87), 2 × 241 (1.59), 2 × 262 (1.76), 2 × 263 (1.11), 2 × 283 (0.70), 2 × 288 (0.41), 2 × 307 (0.08), 2 × 313 (0.28), 2 × 322 (0.48), 2 × 323 (0.53), 2 × 368 (0.64), 2 × 374 (0.71), 2 × 379 (0.28), 2 × 383 (0.48), 2 × 407 (0.34), 2 × 407 (0.44), 2 × 415 (0.59), 2 × 415 (0.55), 2 × 444 (0.45), 2 × 444 (0.49), 2 × 579 (0.81), 2 × 580 (0.82), 2 × 739 (0.26), 2 × 741 (0.30), 2 × 815 (−0.08), 2 × 817 (−0.04), 2 × 828 (0.09), 2 × 830 (0.08), 2 × 1014 (0.08), 2 × 1016 (0.10), 2 × 1039 (0.10), 2 × 1041 (0.12). At q = (1/2, 0, 0), which stands for 25.0% of the zone: 75 (−1.30), 77 (−0.85), 79 (−0.81), 80 (−0.48), 103 (−0.31), 103 (−0.18), 112 (0.43), 115 (0.42), 126 (1.06), 127 (1.10), 130 (−0.31), 131 (−0.27), 144 (0.82), 146 (1.11), 154 (−0.51), 159 (0.86), 159 (0.31), 161 (0.24), 165 (0.83), 167 (−0.06), 171 (−0.70), 176 (0.32), 190 (−0.59), 192 (−0.91), 201 (−0.45), 205 (0.33), 208 (−0.50), 213 (1.18), 225 (0.43), 225 (0.16), 230 (0.49), 234 (0.73), 240 (1.01), 241 (0.30), 252 (2.23), 256 (0.52), 257 (0.50), 261 (1.88), 275 (0.23), 278 (1.63), 282 (0.36), 288 (1.43), 294 (0.47), 297 (0.71), 2 × 324 (0.39), 325 (0.29), 328 (−0.18), 331 (0.43), 333 (0.12), 338 (0.47), 344 (0.25), 356 (0.89), 359 (0.80), 363 (0.90), 364 (0.93), 386 (0.22), 386 (0.32), 396 (0.34), 398 (0.59), 400 (0.19), 400 (0.22), 404 (0.45), 405 (0.34), 407 (0.51), 407 (0.36), 422 (0.34), 424 (0.41), 431 (0.51), 432 (0.44), 432 (0.42), 437 (0.80), 678 (0.55), 680 (0.42), 689 (0.55), 691 (0.25), 704 (0.23), 706 (−0.05), 711 (0.05), 712 (−0.04), 756 (0.12), 758 (0.17), 773 (0.36), 774 (0.36), 838 (−0.05), 841 (0.01), 846 (0.05), 848 (0.07), 1009 (0.10), 1010 (0.12), 1011 (0.11), 1011 (0.13), 3 × 1043 (0.09), 1044 (0.10). At q = (1/2, 1/2, 0), which stands for 25.0% of the zone: 2 × 99 (−0.25), 2 × 103 (0.36), 2 × 111 (0.59), 2 × 114 (0.95), 2 × 125 (0.16), 2 × 131 (0.09), 2 × 136 (0.49), 2 × 147 (0.80), 2 × 163 (−0.43), 2 × 170 (−0.05), 2 × 185 (−0.70), 2 × 190 (−0.73), 2 × 208 (0.65), 2 × 210 (0.41), 2 × 218 (0.39), 2 × 237 (0.52), 2 × 239 (0.66), 2 × 248 (0.27), 2 × 249 (0.72), 2 × 256 (0.88), 2 × 268 (1.70), 2 × 279 (2.04), 2 × 296 (1.56), 2 × 299 (1.61), 2 × 368 (0.06), 2 × 370 (0.03), 2 × 375 (0.15), 2 × 378 (0.35), 2 × 384 (0.22), 2 × 392 (0.34), 2 × 394 (0.53), 2 × 401 (0.73), 2 × 416 (0.28), 2 × 418 (0.36), 2 × 429 (0.46), 2 × 433 (0.63), 2 × 691 (0.33), 2 × 695 (0.43), 2 × 702 (0.37), 2 × 706 (0.45), 2 × 814 (−0.10), 2 × 816 (−0.04), 2 × 825 (0.06), 2 × 827 (0.09), 2 × 1025 (0.08), 2 × 1026 (0.09), 2 × 1027 (0.10), 2 × 1029 (0.12).", "In DFT the crystal has no imaginary mode at the wavevectors that were calculated for these numbers, at the volume that it has at rest. But in the learned potentials PET-OMAD, PET-MAD and PET-OMat, which relax the structure in place of DFT, the crystal has an imaginary mode of 66i cm⁻¹ at rest or under a slight strain in PET-OMAD, and gives way to a deformation that keeps its symmetry in PET-MAD, and doesn't keep its structure in PET-OMat. None of the distortions that DFT tried, frozen in with nothing relaxed, lowers its energy noticeably. If it has a very soft mode after all, so few wavevectors miss what that adds. Left out are defects, melting and other changes of phase, and any anharmonicity beyond the modes' shift with strain.", "A separate calculation of its harmonic spectrum, by frozen waves, found no imaginary mode at its own wavevectors."]}, "run_times": {"this_property": ["The learned potential PET-OMAD, relaxation, and quasi-harmonic phonons in supercells (32-atom unit cell): 4.8 min on 16 vCPUs (AMD EPYC).", "The learned potential PET-MAD, relaxation and elastic constants (32 atoms): 45 s on 16 vCPUs (Intel Xeon).", "The learned potential PET-OMat, relaxation (32 atoms): 21 s on 16 vCPUs (Intel Xeon).", "The learned potential PET-MAD, search for soft phonons and shears in small supercells, with nothing relaxed (32-atom unit cell, 8 irreducible q-points): 1.7 min on 4 vCPUs (AMD EPYC).", "The learned potential PET-OMat, search for soft phonons and shears in small supercells, with nothing relaxed (32-atom unit cell, 8 irreducible q-points): 87 s on 4 vCPUs (AMD EPYC).", "r²SCAN single point, 863 runs: from 6 s (32 atoms, 54 k-points) to 3.1 min (64 atoms, 36 k-points) on 16 vCPUs, summing to 8.8 h.", "Together these used 143 vCPU-hours."]}}